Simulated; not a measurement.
{"formula": "Ga7BN8", "space_group": "Cm", "property": "point defect", "of": {"defect": "B on N's site", "site": ["N", "4b", 0.0777, 0.2775, 0.5267]}, "method": {"name": "DD-RSH-CAM supercell at one k-point, with the atoms relaxed from where r²SCAN left them after a search in PBEsol, and corrected for its size, with r²SCAN's changes of energy in a larger supercell of 128 atoms", "program": "VASP 6.6.1, with our DFT code for the band gap and the permittivities, and pydefect 0.10.1 for the correction", "known_error": "This sort of defect wasn't checked systematically, but donors' levels deeper than 0.1 eV were 0.4 eV from measured ones on average, and anion vacancies' 0.2 eV; those tests had no larger supercell and no relaxation in the hybrid."}, "notes": ["The remaining notes are on the crystal's structure and ground state.", "The gap in r²SCAN is typically 20 to 30% too narrow, by our tests."], "structure": {"cell": {"a": 10.127, "b": 6.215, "c": 7.377, "beta": 133.1}, "sites": [["Ga", "2a", 0, 0, 0], ["Ga", "2a", 0.0972, 0, 0.6761], ["Ga", "2a", 0.5184, 0, 0.0025], ["Ga", "4b", 0.2661, 0.2506, 0.5136], ["Ga", "4b", 0.3446, 0.2446, 0.1737], ["B", "2a", 0.5934, 0, 0.6744], ["N", "2a", 0.3287, 0, 0.0038], ["N", "2a", 0.4301, 0, 0.6711], ["N", "2a", 0.792, 0, 0.9683], ["N", "2a", 0.9101, 0, 0.6752], ["N", "4b", 0.0777, 0.2775, 0.5267], ["N", "4b", 0.1548, 0.2452, 0.1754]], "relaxed_in": "r²SCAN", "starting_structure": "an ordered model of a disordered alloy, made by putting other elements into a structure from the Materials Project or the Crystallography Open Database and relaxing it with the learned potential PET-OMat"}, "values": {"host_band_gap_eV": 3.85, "stable_charges": [2, -1, -2], "transition_levels": [{"charges": "+2/-1", "above_valence_band_eV": 2.28, "below_conduction_band_eV": 1.57}, {"charges": "-1/-2", "above_valence_band_eV": 3.23, "below_conduction_band_eV": 0.62}]}, "ground_state": {"method": "r²SCAN", "program": "our DFT code", "energy_above_hull_meV_per_atom": 136, "magnetic_order": "none"}, "notes_on_the_results": {"notes": ["Charges from +2 to −2 were calculated, in a supercell of 64 atoms whose images lie 9.6 Å apart. There, at one mean-value k-point, away from Γ, VASP relaxed 145 defect structures with PBEsol, and then, with r²SCAN, the best at each charge that the defect held. A relaxation stops, often at its first step in the second functional, once it is predicted to gain under 4 meV more in the first or 8 meV in the second, and that gain is counted. One that runs out of steps may have up to 50 meV left. The size correction (after Kumagai and Oba) uses a static permittivity of 10.2 to 10.7 by axis. Each of three sites of N had its own search through the charges. The numbers here are for the site N5, on which the defect costs least in r²SCAN, to within 0.05 eV, at a charge of +2. Of the six sites that N has, only three were calculated.", "VASP then relaxed the perfect cell and five of the defect's structures in DD-RSH-CAM, on the same lattice. The perfect cell's atoms moved by up to 0.01 Å, which gained 0.01 eV, and the defect's structures were given the same moves beforehand. The valence-band top is the perfect cell's highest level, moved by r²SCAN's step from its k-point to the true top. The gap of 3.85 eV is DD-RSH-CAM's by our DFT code on r²SCAN's structure, plus the 0.03 eV by which relaxing widened it at the cell's k-point. DD-RSH-CAM's share of exact exchange falls from 100% at short range to 18% at long range, which is the inverse of the crystal's electronic permittivity, and is half way between at 0.3 Å.", "With r²SCAN, VASP also relaxed the states that are stable or nearly so in a larger supercell, of 128 atoms whose images lie 11.9 Å apart, and corrected them likewise. That changed their energies by +0.23 eV at +2, +0.13 eV at +1, +0.01 eV at 0, +0.03 eV at −1 and +0.08 eV at −2. DD-RSH-CAM wasn't run in that cell, and its energies at those charges are given the same changes.", "As the Fermi level rises through the gap, the defect's charge goes from +2 to −1, then −2. (+2/−1) lies 2.28 eV above the valence-band top and 1.57 eV below the conduction-band bottom. It takes more than one electron at once (negative U), and there the charge +1 lies 0.10 eV higher and 0 lies 0.19 eV higher. (−1/−2) lies 3.23 eV above the valence-band top and 0.62 eV below the conduction-band bottom.", "Counting from the valence-band top, the study from r²SCAN's energies, in HSE06's gap of 3.4 eV, has (+2/−1) at 1.74 eV; (−1/−2) at 2.85 eV. That puts (+2/−1) 1.65 eV and (−1/−2) 0.55 eV below HSE06's conduction-band bottom.", "At a charge of −2, it has 1 B at 1.74 Å and 3 Ga at 2.00 Å, where N had 1 B at 1.70 Å and 3 Ga at 1.99 Å. At a charge of −1, with one unpaired electron and 53% of the atoms' spin on one B and one Ga, it has 1 B at 1.74 Å and 3 Ga at 2.06 to 2.10 Å, where N had 1 B at 1.70 Å and 3 Ga at 1.99 Å. At a charge of +2, it has 1 N at 1.30 Å and 1 B at 1.61 Å, where N had 1 B at 1.70 Å and 3 Ga at 1.99 Å (of which 3 Ga are now 3.20 to 4.08 Å away), and lies 2.2 Å off the site, and one N atom has moved 0.7 Å away from the defect's site.", "The defect's own relaxation in DD-RSH-CAM gained 0.03 eV at +2, 0.04 eV at +1, 0.04 eV at 0, 0.01 eV at −1 and 0.01 eV at −2.", "The following capture's numbers are only for information, and aren't settled, since one of its two states isn't counted as stable. At a charge of −1 the defect can capture a hole from the valence-band top, which frees 2.09 eV. The atoms then move, by 1.6 amu^½ Å in mass-weighted distance, and give 0.54 eV to phonons, so the emission peaks at 1.55 eV. Of that relaxation, 0.18 eV is the correction for the cell's size, mostly for the ions' polarisation beyond it. The motion and its forces are only those within the cell. By the forces that set off that motion, the phonons' mean energy is 66 meV, and so the Huang–Rhys factor is 8.3. That makes the band 0.44 eV wide at half its height in the cold, and 0.48 eV at 300 K. The two states' parabolas cross 1.1 eV up, which is the classical barrier to capture without light. Any error in DD-RSH-CAM's gap passes into these energies. This capture is at the level (0/−1), 2.09 eV above the valence-band top and 1.76 eV below the conduction-band bottom. That isn't among the levels above, since the state at a charge of 0 misses being stable by 0.19 eV where it comes nearest. In that state, it has 1 B at 1.73 Å and 3 Ga at 2.08 to 2.27 Å, where N had 1 B at 1.70 Å and 3 Ga at 1.99 Å.", "The levels on the other sites are only for information, and are from r²SCAN's energies in the first supercell, counted from HSE06's valence-band top. On N2 it costs 0.47 eV more in mid-gap, and has (+4/+2) at 0.96 eV; (+2/0) at 1.30 eV; (0/−1) at 2.18 eV; (−1/−2) at 2.86 eV. On N6 it costs 0.65 eV more in mid-gap, and has (+4/+2) at 1.38 eV; (+2/−1) at 1.96 eV; (−1/−2) at 2.65 eV.", "At a charge of +2 it has moved so far that it is really an interstitial beside a vacancy. Only the nearest neighbours are listed, so longer bonds may be left out. An element's sites are numbered in the order in which the structure lists them."]}, "run_times": {"this_property": ["Our DFT code, r²SCAN DFPT permittivity and Born charges with their ground state (16 atoms, 100 k-points, further k-points of its own for the field's response): 20 s on 16 vCPUs (AMD EPYC).", "Our DFT code, RPA@r²SCAN dielectric matrix at one q-point with its ground state (16 atoms, 4 k-points, 707 empty bands, 150 eV screening cutoff): 18 s on 16 vCPUs (Intel Xeon).", "Our DFT code, DD-RSH-CAM single point (16 atoms, 63 k-points): 60 s on 16 vCPUs (AMD EPYC).", "Our DFT code, DD-RSH-CAM's screened stand-in single point with band energies (16 atoms, 63 k-points, bands at 2 k-points): 73 s on 16 vCPUs (AMD EPYC).", "Our DFT code, r²SCAN single point (16 atoms, 63 k-points): 9 s on 4 vCPUs (AMD EPYC 9R45).", "Our DFT code, HSE06 single point with band energies (16 atoms, 63 k-points, bands at 2 k-points): 90 s on 16 vCPUs (AMD EPYC).", "Our DFT code, r²SCAN single point with band energies (16 atoms, 108 k-points, bands at 4 k-points): 35 s on 4 vCPUs (Intel Xeon).", "Our DFT code, r²SCAN DFPT Γ-point phonons, permittivity and Born charges with their ground state (16 atoms, 100 k-points, further k-points of its own for the field's response): 64 s on 16 vCPUs (AMD EPYC).", "pydefect, finite-size charge corrections, 134 runs: 2 to 5 s each on 4 vCPUs, summing to 5.0 min.", "Its runs, timed or not, include those on the perfect crystal, and the semilocal search for the defect's structures."]}}